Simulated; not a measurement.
{"material": "Bi(0001) on Li₂O(111) (antifluorite structure)", "family": "metal films on oxides and halides", "design": {"metal": "Bi(0001)", "substrate": "Li2O(111)"}, "interface": "Bi(0001) on Li₂O(111) (antifluorite structure)", "metal_structure": "α-arsenic", "model": "A clean film on a clean face, at 0 K. It is strained to a common cell with at least six of its atoms to a layer, and never to a smaller one or a multiple of that, even where the two lattices match, so it usually meets the face at many different sites. The work of adhesion is the work to part them, or twice the metal's surface energy if that is less. The contact angle follows from it by the Young–Dupré equation.", "method": "r²SCAN+rVV10 with PAW at 450 eV, in the DFT code. The learned potential PET-MAD searched for the face's reconstruction and the film's placing, and DFT relaxed the lowest that it found, with the ceramic's lower half held and the film's outer layers rigid. There is no dipole correction. Each material's crystal and surface energy, and an insulator's band edges, were calculated once beforehand, and aren't among this design's timed runs.", "check_against_measurements": {"summary": "The work of adhesion was compared with published wetting, mostly read at second hand (Harding 1970, Ogino 1973, Li 1992, Gladkikh 2015, and others). Nearly all is of liquid drops, whose works were divided by 0.78, the median ratio of the liquids' measured tensions to the calculated surface energies. On 46 pairs, changes were 0.73 J/m² off, against 0.84 for predicting none, but changes of substrate alone were no better than predicting none, and Fe, Co and Ni on silica came out about 1 J/m² too low. So the least change is supported only for a change of metal. A single contact angle, fitted to all pairs, does better, at 0.60. Pairs that reacted in the laboratory were left out, though some are allowed here, such as Ti on MgO. The angle was not scored, and the height and the barrier are unchecked. Three pairs that were found later, on Y₂O₃ and BaTiO₃, were missed by 0.4 to 0.6 J/m², and leave those figures nearly as they are. Only 16 of the listed crystals were compared, so the rest are unchecked, as are films of Sb, Bi and compounds.", "properties": {"work of adhesion": {"bar": "missed, with an error in a change of 0.73 J/m² where at most 0.45 was allowed, and 73% of signs right where 80% were needed", "least_change_taken_as_resolved": "0.8 J/m²"}}, "failed": {"a work of adhesion's change between two substrates": "an error in a change of 0.68 J/m², against a bar of 0.45 and 0.60 for predicting no change"}}, "known_limit": "The work to part is the strained film's, while the metal's surface energy is the unstrained one. The contact angle, the cap on the work of adhesion and any interface energy therefore mix the two, and may be biased where the strain changes the film's area by over 5%, as it does in this cell. The size of that bias wasn't calculated.", "warnings": ["There is no spin–orbit coupling, which weakens the bonds of metallic bismuth, and lowers the conduction edge of a compound of lead or bismuth."], "work_of_adhesion_J_per_m2": 0.29, "work_to_part_J_per_m2": 0.29, "work_to_part_before_sides_relax_J_per_m2": 0.29, "work_to_part_by_PET_MAD_J_per_m2": 0.17, "given_back_as_sides_relax_J_per_m2": {"film": 0.0, "ceramic": 0.0}, "contact_angle_degrees": 94, "metal_surface_energy_J_per_m2": 0.31, "ceramic_surface_energy_mean_of_both_faces_J_per_m2": 0.76, "first_layer_above_highest_ceramic_atom_angstrom": 2.9, "first_layer_to_nearest_ceramic_atom": {"Bi–Li": {"least_angstrom": 3.06, "mean_angstrom": 3.19, "film_atoms": 7, "film_atoms_near_the_least": 7, "near_means_within_angstrom": 0.35}, "Bi–O": {"least_angstrom": 3.52, "mean_angstrom": 3.76, "film_atoms": 7, "film_atoms_near_the_least": 6, "near_means_within_angstrom": 0.35}}, "in_the_top_angstrom_of_a_cell_of_the_bare_face": "1 Li and 1 O", "area_angstrom2": 117.1, "film_principal_strains": [-0.0276, -0.0276], "angle_as_laid_between_film_shortest_in_plane_bond_and_face_shortest_repeat_degrees": 5.2, "k_mesh": [3, 3, 1], "electron_barrier_with_HSE06_edges_eV": 5.18, "ceramic_HSE06_gap_on_its_mesh_eV": 6.67, "barrier_range_over_the_middle_atoms_eV": 0.08, "barrier_definition": "The bulk's HSE06 conduction edge, lined up on the electrostatic potential at the slab's middle atoms, less the slab's r²SCAN+rVV10 Fermi level. The range is the span of those atoms' line-ups. That span is between single sites of a thin, relaxed slab, and isn't the mean's error. In 173 test designs the innermost atoms alone moved the mean by at most about 0.25 eV.", "bulk_HSE06_and_r2SCAN_edges_seconds_on_16_CPUs": 6, "crystals": ["Bi is indexed in R-3m, with a = 4.521 Å, c = 12.034 Å, as DFT relaxed it. It started from the Crystallography Open Database's entry 9009658, which PET-MAD relaxed first."], "structure_relaxed_by_PET_MAD": {"cell_angstrom": [[-3.226, 11.174, 0.0], [-8.064, -8.381, 0.0], [0.0, 0.0, 33.568]], "elements": ["Li", "Li", "Li", "Li", "Li", "Li", "Li", "Li", "Li", "Li", "Li", "Li", "Li", "O", "O", "O", "O", "O", "O", "O", "O", "O", "O", "O", "O", "O", "Li", "Li", "Li", "Li", "Li", "Li", "Li", "Li", "Li", "Li", "Li", "Li", "Li", "Li", "Li", "Li", "Li", "Li", "Li", "Li", "Li", "Li", "Li", "Li", "Li", "Li", "O", "O", "O", "O", "O", "O", "O", "O", "O", "O", "O", "O", "O", "Li", "Li", "Li", "Li", "Li", "Li", "Li", "Li", "Li", "Li", "Li", "Li", "Li", "Li", "Li", "Li", "Li", "Li", "Li", "Li", "Li", "Li", "Li", "Li", "Li", "Li", "O", "O", "O", "O", "O", "O", "O", "O", "O", "O", "O", "O", "O", "Li", "Li", "Li", "Li", "Li", "Li", "Li", "Li", "Li", "Li", "Li", "Li", "Li", "Li", "Li", "Li", "Li", "Li", "Li", "Li", "Li", "Li", "Li", "Li", "Li", "Li", "O", "O", "O", "O", "O", "O", "O", "O", "O", "O", "O", "O", "O", "Li", "Li", "Li", "Li", "Li", "Li", "Li", "Li", "Li", "Li", "Li", "Li", "Li", "Bi", "Bi", "Bi", "Bi", "Bi", "Bi", "Bi", "Bi", "Bi", "Bi", "Bi", "Bi", "Bi", "Bi", "Bi", "Bi", "Bi", "Bi", "Bi", "Bi", "Bi", "Bi", "Bi", "Bi", "Bi", "Bi", "Bi", "Bi", "Bi", "Bi", "Bi", "Bi", "Bi", "Bi", "Bi", "Bi", "Bi", "Bi", "Bi", "Bi", "Bi", "Bi"], "positions_angstrom": [[-6.456, 1.859, 5.5], [-4.844, 4.652, 5.5], [-3.231, 7.446, 5.5], [-9.682, 1.859, 5.5], [-4.844, -0.935, 5.5], [-3.231, 1.859, 5.5], [-1.618, 4.652, 5.5], [-8.069, -0.935, 5.5], [-6.456, 7.446, 5.5], [-1.618, -0.935, 5.5], [-8.069, -6.522, 5.5], [-6.456, -3.728, 5.5], [-8.069, 4.652, 5.5], [-8.068, 0.928, 6.133], [-6.455, 3.721, 6.133], [-4.842, 6.515, 6.133], [-3.229, 9.308, 6.133], [-6.455, -1.866, 6.133], [-4.842, 0.928, 6.133], [-3.229, 3.721, 6.133], [-9.681, -1.866, 6.133], [-4.842, -4.659, 6.133], [-3.229, -1.866, 6.133], [-1.616, 0.928, 6.133], [-8.068, -4.659, 6.133], [-9.681, 3.721, 6.133], [-9.682, -0.002, 6.797], [-8.069, 2.791, 6.797], [-6.456, 5.585, 6.797], [-4.843, 8.378, 6.797], [-8.069, -2.796, 6.797], [-6.456, -0.002, 6.797], [-4.843, 2.791, 6.797], [-3.23, 5.585, 6.797], [-6.456, -5.589, 6.797], [-4.843, -2.796, 6.797], [-3.23, -0.002, 6.797], [-1.618, 2.791, 6.797], [-0.005, -0.002, 6.797], [-8.065, 0.929, 8.118], [-6.452, 3.723, 8.118], [-4.839, 6.516, 8.118], [-3.226, 9.31, 8.118], [-6.452, -1.864, 8.118], [-4.839, 0.929, 8.118], [-3.226, 3.723, 8.118], [-9.677, -1.864, 8.118], [-4.839, -4.658, 8.118], [-3.226, -1.864, 8.118], [-1.613, 0.929, 8.118], [-8.065, -4.658, 8.118], [-9.677, 3.723, 8.118], [-9.675, 0.0, 8.782], [-8.062, 2.794, 8.782], [-6.45, 5.588, 8.782], [-4.837, 8.381, 8.782], [-8.062, -2.793, 8.782], [-6.45, 0.0, 8.782], [-4.837, 2.794, 8.782], [-3.224, 5.588, 8.782], [-6.45, -5.587, 8.782], [-4.837, -2.793, 8.782], [-3.224, 0.0, 8.782], [-1.611, 2.794, 8.782], [-11.288, 2.794, 8.782], [-6.452, 1.862, 9.442], [-4.839, 4.656, 9.442], [-3.226, 7.45, 9.442], [-9.677, 1.862, 9.442], [-4.839, -0.931, 9.442], [-3.226, 1.862, 9.442], [-1.613, 4.656, 9.442], [-8.064, -0.931, 9.442], [-6.451, 7.45, 9.442], [-1.613, -0.931, 9.442], [-8.064, -6.518, 9.442], [-6.452, -3.725, 9.442], [-8.064, 4.656, 9.442], [-9.678, 0.0, 10.765], [-8.067, 2.796, 10.764], [-6.453, 5.588, 10.765], [-4.837, 8.381, 10.765], [-8.065, -2.796, 10.764], [-6.453, -0.001, 10.763], [-4.84, 2.796, 10.764], [-3.227, 5.588, 10.765], [-6.451, -5.588, 10.764], [-4.838, -2.796, 10.764], [-3.224, 0.001, 10.763], [-1.612, 2.795, 10.763], [0.002, 0.002, 10.765], [-6.45, 1.864, 11.415], [-4.838, 4.658, 11.417], [-3.224, 7.451, 11.416], [-9.675, 1.865, 11.42], [-4.837, -0.931, 11.414], [-3.223, 1.863, 11.415], [-1.61, 4.655, 11.416], [-8.062, -0.931, 11.414], [-6.451, 7.45, 11.419], [-1.609, -0.93, 11.417], [-8.061, -6.518, 11.421], [-6.45, -3.726, 11.419], [-8.064, 4.658, 11.421], [-8.064, 0.934, 12.084], [-6.457, 3.727, 12.087], [-4.841, 6.52, 12.087], [-3.224, 9.316, 12.088], [-6.452, -1.865, 12.083], [-4.84, 0.933, 12.078], [-3.227, 3.723, 12.083], [-9.677, -1.864, 12.082], [-4.844, -4.657, 12.093], [-3.226, -1.861, 12.083], [-1.61, 0.935, 12.086], [-8.062, -4.66, 12.091], [-9.677, 3.729, 12.096], [-6.452, 1.866, 13.415], [-4.841, 4.658, 13.415], [-3.224, 7.45, 13.414], [-9.675, 1.864, 13.426], [-4.84, -0.931, 13.41], [-3.226, 1.863, 13.413], [-1.614, 4.654, 13.414], [-8.066, -0.932, 13.409], [-6.454, 7.452, 13.42], [-1.611, -0.93, 13.416], [-8.064, -6.52, 13.435], [-6.455, -3.724, 13.429], [-8.064, 4.659, 13.436], [-8.059, 0.933, 14.055], [-6.448, 3.726, 14.061], [-4.837, 6.521, 14.06], [-3.225, 9.313, 14.062], [-6.452, -1.858, 14.053], [-4.838, 0.931, 14.046], [-3.226, 3.721, 14.051], [-9.676, -1.863, 14.046], [-4.842, -4.65, 14.074], [-3.228, -1.858, 14.052], [-1.614, 0.93, 14.061], [-8.065, -4.656, 14.07], [-9.673, 3.728, 14.081], [-9.678, -0.007, 14.713], [-8.062, 2.792, 14.733], [-6.442, 5.598, 14.732], [-4.833, 8.38, 14.711], [-8.077, -2.788, 14.72], [-6.456, 0.001, 14.708], [-4.836, 2.799, 14.716], [-3.226, 5.592, 14.707], [-6.453, -5.583, 14.746], [-4.839, -2.788, 14.721], [-3.226, -0.0, 14.711], [-1.619, 2.8, 14.727], [-8.064, -8.389, 14.738], [-13.591, 0.305, 17.86], [-7.395, 4.699, 17.847], [-11.76, 4.315, 17.851], [-8.074, 12.294, 17.88], [-9.916, 8.281, 17.849], [-14.297, 7.907, 17.884], [-9.234, 0.721, 17.897], [-11.546, 1.792, 19.534], [-13.388, -2.217, 19.531], [-9.684, 5.763, 19.521], [-14.058, 5.372, 19.532], [-7.842, 9.746, 19.509], [-12.21, 9.355, 19.537], [-7.153, 2.187, 19.537], [-11.285, -0.726, 22.444], [-5.064, 3.664, 22.444], [-9.441, 3.265, 22.444], [-13.819, 2.866, 22.444], [-7.598, 7.256, 22.444], [-11.976, 6.857, 22.444], [-10.133, 10.848, 22.444], [-13.589, 0.339, 24.057], [-7.368, 4.728, 24.057], [-11.746, 4.33, 24.057], [-8.059, 12.311, 24.057], [-9.902, 8.32, 24.057], [-14.28, 7.921, 24.057], [-9.211, 0.738, 24.057], [-11.515, 1.802, 26.456], [-13.358, -2.189, 26.456], [-9.672, 5.793, 26.456], [-14.05, 5.394, 26.456], [-7.828, 9.784, 26.456], [-12.206, 9.384, 26.456], [-7.137, 2.201, 26.456], [-11.285, -0.726, 28.068], [-5.064, 3.664, 28.068], [-9.441, 3.265, 28.068], [-13.819, 2.866, 28.068], [-7.598, 7.256, 28.068], [-11.976, 6.857, 28.068], [-10.133, 10.848, 28.068]]}, "structure_relaxed_by_DFT": {"cell_angstrom": [[-3.226, 11.174, 0.0], [-8.064, -8.381, 0.0], [0.0, 0.0, 33.568]], "elements": ["Li", "Li", "Li", "Li", "Li", "Li", "Li", "Li", "Li", "Li", "Li", "Li", "Li", "O", "O", "O", "O", "O", "O", "O", "O", "O", "O", "O", "O", "O", "Li", "Li", "Li", "Li", "Li", "Li", "Li", "Li", "Li", "Li", "Li", "Li", "Li", "Li", "Li", "Li", "Li", "Li", "Li", "Li", "Li", "Li", "Li", "Li", "Li", "Li", "O", "O", "O", "O", "O", "O", "O", "O", "O", "O", "O", "O", "O", "Li", "Li", "Li", "Li", "Li", "Li", "Li", "Li", "Li", "Li", "Li", "Li", "Li", "Li", "Li", "Li", "Li", "Li", "Li", "Li", "Li", "Li", "Li", "Li", "Li", "Li", "O", "O", "O", "O", "O", "O", "O", "O", "O", "O", "O", "O", "O", "Li", "Li", "Li", "Li", "Li", "Li", "Li", "Li", "Li", "Li", "Li", "Li", "Li", "Li", "Li", "Li", "Li", "Li", "Li", "Li", "Li", "Li", "Li", "Li", "Li", "Li", "O", "O", "O", "O", "O", "O", "O", "O", "O", "O", "O", "O", "O", "Li", "Li", "Li", "Li", "Li", "Li", "Li", "Li", "Li", "Li", "Li", "Li", "Li", "Bi", "Bi", "Bi", "Bi", "Bi", "Bi", "Bi", "Bi", "Bi", "Bi", "Bi", "Bi", "Bi", "Bi", "Bi", "Bi", "Bi", "Bi", "Bi", "Bi", "Bi", "Bi", "Bi", "Bi", "Bi", "Bi", "Bi", "Bi", "Bi", "Bi", "Bi", "Bi", "Bi", "Bi", "Bi", "Bi", "Bi", "Bi", "Bi", "Bi", "Bi", "Bi"], "positions_angstrom": [[-6.456, 1.859, 5.5], [-4.844, 4.652, 5.5], [-3.231, 7.446, 5.5], [-9.682, 1.859, 5.5], [-4.844, -0.935, 5.5], [-3.231, 1.859, 5.5], [-1.618, 4.652, 5.5], [-8.069, -0.935, 5.5], [-6.456, 7.446, 5.5], [-1.618, -0.935, 5.5], [-8.069, -6.522, 5.5], [-6.456, -3.728, 5.5], [-8.069, 4.652, 5.5], [-8.068, 0.928, 6.133], [-6.455, 3.721, 6.133], [-4.842, 6.515, 6.133], [-3.229, 9.308, 6.133], [-6.455, -1.866, 6.133], [-4.842, 0.928, 6.133], [-3.229, 3.721, 6.133], [-9.681, -1.866, 6.133], [-4.842, -4.659, 6.133], [-3.229, -1.866, 6.133], [-1.616, 0.928, 6.133], [-8.068, -4.659, 6.133], [-9.681, 3.721, 6.133], [-9.682, -0.002, 6.797], [-8.069, 2.791, 6.797], [-6.456, 5.585, 6.797], [-4.843, 8.378, 6.797], [-8.069, -2.796, 6.797], [-6.456, -0.002, 6.797], [-4.843, 2.791, 6.797], [-3.23, 5.585, 6.797], [-6.456, -5.589, 6.797], [-4.843, -2.796, 6.797], [-3.23, -0.002, 6.797], [-1.618, 2.791, 6.797], [-0.005, -0.002, 6.797], [-8.065, 0.929, 8.118], [-6.452, 3.723, 8.118], [-4.839, 6.516, 8.118], [-3.226, 9.31, 8.118], [-6.452, -1.864, 8.118], [-4.839, 0.929, 8.118], [-3.226, 3.723, 8.118], [-9.677, -1.864, 8.118], [-4.839, -4.658, 8.118], [-3.226, -1.864, 8.118], [-1.613, 0.929, 8.118], [-8.065, -4.658, 8.118], [-9.677, 3.723, 8.118], [-9.675, 0.0, 8.782], [-8.062, 2.794, 8.782], [-6.45, 5.588, 8.782], [-4.837, 8.381, 8.782], [-8.062, -2.793, 8.782], [-6.45, 0.0, 8.782], [-4.837, 2.794, 8.782], [-3.224, 5.588, 8.782], [-6.45, -5.587, 8.782], [-4.837, -2.793, 8.782], [-3.224, 0.0, 8.782], [-1.611, 2.794, 8.782], [-11.288, 2.794, 8.782], [-6.452, 1.862, 9.442], [-4.839, 4.656, 9.442], [-3.226, 7.45, 9.442], [-9.677, 1.862, 9.442], [-4.839, -0.931, 9.442], [-3.226, 1.862, 9.442], [-1.613, 4.656, 9.442], [-8.064, -0.931, 9.442], [-6.451, 7.45, 9.442], [-1.613, -0.931, 9.442], [-8.064, -6.518, 9.442], [-6.452, -3.725, 9.442], [-8.064, 4.656, 9.442], [-9.675, 0.0, 10.76], [-8.065, 2.794, 10.763], [-6.454, 5.587, 10.761], [-4.838, 8.383, 10.76], [-8.062, -2.796, 10.762], [-6.451, -0.0, 10.762], [-4.839, 2.793, 10.762], [-3.225, 5.586, 10.76], [-6.451, -5.588, 10.765], [-4.838, -2.794, 10.762], [-3.225, 0.001, 10.762], [-1.611, 2.793, 10.763], [0.002, 0.002, 10.762], [-6.451, 1.863, 11.428], [-4.84, 4.654, 11.421], [-3.224, 7.45, 11.416], [-9.675, 1.864, 11.425], [-4.839, -0.931, 11.426], [-3.225, 1.862, 11.427], [-1.612, 4.654, 11.423], [-8.062, -0.931, 11.424], [-6.454, 7.451, 11.421], [-1.612, -0.929, 11.424], [-8.063, -6.519, 11.43], [-6.452, -3.726, 11.428], [-8.065, 4.656, 11.429], [-8.063, 0.932, 12.081], [-6.453, 3.725, 12.082], [-4.841, 6.519, 12.07], [-3.222, 9.316, 12.076], [-6.45, -1.864, 12.08], [-4.839, 0.932, 12.082], [-3.225, 3.723, 12.078], [-9.675, -1.864, 12.074], [-4.84, -4.658, 12.084], [-3.225, -1.86, 12.078], [-1.611, 0.932, 12.083], [-8.063, -4.659, 12.085], [-9.677, 3.726, 12.086], [-6.454, 1.865, 13.416], [-4.839, 4.658, 13.398], [-3.226, 7.448, 13.385], [-9.672, 1.866, 13.413], [-4.838, -0.932, 13.411], [-3.224, 1.862, 13.413], [-1.614, 4.653, 13.405], [-8.063, -0.934, 13.405], [-6.454, 7.452, 13.401], [-1.61, -0.931, 13.406], [-8.066, -6.522, 13.425], [-6.452, -3.724, 13.417], [-8.064, 4.652, 13.422], [-8.061, 0.93, 14.075], [-6.448, 3.726, 14.078], [-4.839, 6.52, 14.038], [-3.224, 9.309, 14.053], [-6.452, -1.86, 14.075], [-4.838, 0.931, 14.076], [-3.227, 3.725, 14.066], [-9.678, -1.862, 14.054], [-4.837, -4.654, 14.074], [-3.225, -1.862, 14.067], [-1.614, 0.927, 14.081], [-8.067, -4.656, 14.077], [-9.677, 3.721, 14.082], [-9.687, -0.012, 14.689], [-8.06, 2.789, 14.749], [-6.438, 5.598, 14.706], [-4.828, 8.373, 14.688], [-8.078, -2.791, 14.713], [-6.457, -0.004, 14.715], [-4.835, 2.808, 14.71], [-3.229, 5.597, 14.686], [-6.451, -5.584, 14.728], [-4.832, -2.794, 14.723], [-3.218, -0.007, 14.717], [-1.619, 2.8, 14.726], [-8.064, -8.397, 14.729], [-13.594, 0.325, 17.691], [-7.369, 4.757, 17.648], [-11.731, 4.335, 17.641], [-8.05, 12.309, 17.593], [-9.916, 8.301, 17.649], [-14.277, 7.918, 17.704], [-9.224, 0.722, 17.649], [-11.512, 1.811, 19.324], [-13.365, -2.202, 19.362], [-9.672, 5.788, 19.343], [-14.05, 5.363, 19.314], [-7.851, 9.796, 19.3], [-12.195, 9.388, 19.345], [-7.131, 2.202, 19.269], [-11.291, -0.736, 21.959], [-5.07, 3.654, 21.959], [-9.448, 3.255, 21.959], [-13.826, 2.856, 21.959], [-7.604, 7.246, 21.959], [-11.982, 6.847, 21.959], [-10.139, 10.838, 21.959], [-13.595, 0.328, 23.572], [-7.374, 4.718, 23.572], [-11.752, 4.319, 23.572], [-8.065, 12.301, 23.572], [-9.909, 8.31, 23.572], [-14.286, 7.911, 23.572], [-9.217, 0.728, 23.572], [-11.522, 1.792, 25.97], [-13.365, -2.199, 25.97], [-9.678, 5.783, 25.97], [-14.056, 5.384, 25.97], [-7.835, 9.773, 25.97], [-12.213, 9.374, 25.97], [-7.144, 2.191, 25.97], [-11.291, -0.736, 27.583], [-5.07, 3.654, 27.583], [-9.448, 3.255, 27.583], [-13.826, 2.856, 27.583], [-7.604, 7.246, 27.583], [-11.982, 6.847, 27.583], [-10.139, 10.838, 27.583]]}, "run_times": ["search of a film's placings with PET-MAD (198 atoms): 118 s on 16 vCPUs (AMD EPYC).", "r²SCAN+rVV10 relaxation of a slab, 5 runs (42 to 198 atoms): 56 to 637 s each on 16 vCPUs (AMD EPYC, Intel Xeon).", "r²SCAN+rVV10 levels of a slab (198 atoms): 114 s on 16 vCPUs (AMD EPYC)."]}